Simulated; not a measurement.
{"material": "amorphous SiO₂/largely crystalline HfO₂ with an oxide layer of 75% Sr and 25% Ca", "family": "dipole layers between amorphous silica and largely crystalline hafnia", "design": {"dopant": "Sr", "codopant": "Ca", "share": 25}, "added_cations_1e14_per_cm2": {"Ca": 1.81, "Sr": 5.44}, "method": "Learned potentials made this structure. NEP89 quenched the two films, and PET-MAD relaxed them, and then, with every mass set to 25 u, melted the middle of the stack at 5000 K, held it at 3200 K for 4.5 ps, cooled it to 1400 K in 9 ps and then to 100 K, and relaxed it. r²SCAN at 500 eV (PAW, Γ point, dipole correction) then relaxed it for up to 12 steps, towards 0.12 eV/Å. Atoms tagged 0 stayed where the potentials put them, and those tagged 2 moved as one body. The undoped stacks' and crystalline oxides' values were calculated beforehand in the DFT code, with the same PAW files. A threshold shift is the vacuum step of a blank, which is the same stack with a layer of HfO₂, less this stack's.", "check_against_measurements": "This method missed its check: for six elements, differences between mean shifts were 0.32 V off, where 0.25 was allowed and predicting no change gives 0.44. That supports a large change's direction, and not its size. The other quantities are unchecked. No measured shift was compared for Ca. Measured with Sr alone, in other stacks: the most negative of five caps of unknown dose (Kirsch et al., Applied Physics Letters, 2008), whose shifts were 0.25 to 0.6 V in size (Sivasubramani et al., VLSI Symposium 2007).", "limits": "There is no silicon channel, gate metal or fixed charge, and the layer was put at the interface by hand. The potentials have no explicit long-range electrostatics. PET-MAD's energies favour large dipoles more than r²SCAN's do, so it probably exaggerates differences between layers. The slab's free faces can set its gap. The melt's height is fixed by an assumed volume for each oxide, which the added thickness mostly repeats.", "note": "This is one small glass. Its step scatters from glass to glass by 0.6 to 1.2 V, depending on the layer, so only the mean of many is a prediction. A state's shares are as the DFT code divides it among the atoms, and another division would give other shares.", "zero_of_the_shifts": "The blank only adds HfO₂ to HfO₂, which should shift nothing, yet its vacuum step lies 0.26 ± 0.05 V from that of the stack with no layer, for an unknown cause. So the zero of these shifts is unsure by about that much, and those from the blank were mostly more negative than the measured ones.", "threshold_shift_of_all_cells_V": {"mean": -1.085, "standard_error": 0.088, "cells": 127, "mean_from_the_stack_with_no_layer": -0.816}, "r2SCAN": {"vacuum_step_hafnia_less_silica_eV": -0.105, "slab_gap_eV": 3.916, "highest_filled_state_shares": {"O": 0.95, "Si": 0.0, "Hf": 0.05, "Sr": 0.0, "Ca": 0.01}, "lowest_empty_state_shares": {"O": 0.64, "Si": 0.09, "Hf": 0.04, "Sr": 0.21, "Ca": 0.03}, "threshold_shift_V": -1.277, "largest_force_left_eV_per_angstrom": 0.071, "dopants": {"Ca": {"effective_coordination_number": 5.45, "oxygen_bond_angstrom": 2.331, "share_of_its_oxygens_on_Si": 0.5, "share_of_its_oxygens_on_Hf": 0.67}, "Sr": {"effective_coordination_number": 4.86, "oxygen_bond_angstrom": 2.501, "share_of_its_oxygens_on_Si": 0.74, "share_of_its_oxygens_on_Hf": 0.35}}, "Si_O_Si_bridges": 41, "oxygens_on_one_Si": 14, "O_O_bonds": 0}, "structure_from_the_learned_potentials": {"cell_angstrom": [10.5, 10.5, 29.0], "elements": "O O O O O O O O Si O Si O O O Si O Si O O Si O Si O O Si Si Si O O O Si O O O Si O Si O O O Si O O O O O O O O Si Si Si Si O Si O O O O Si O O Si O Si O Si O O O Si Si Hf O O Hf Hf O O O O Hf O O O O O Hf O Hf O O O O Hf O O Hf O Hf O Hf O O O O O O Hf O O O O Hf Hf Hf O Hf O O Hf O O O Hf O Hf O O O Hf Hf O O Hf O Hf O O O Hf O Hf O O Sr O Sr O Sr Sr Ca O O O Sr O Ca Sr O", "tags": "0010101011011011001010000001111001010101011010001010001011110011101010112121222212122121111211212112121222112222121121221121221221221121111212111111111111111111", "positions_angstrom": [[5.346, 7.885, 5.573], [6.791, 5.822, 5.974], [8.113, 8.427, 12.62], [0.037, 2.566, 6.789], [8.225, 5.745, 12.712], [3.437, 4.273, 8.208], [10.186, 7.253, 13.766], [1.665, 0.792, 5.82], [3.77, 8.81, 11.47], [6.147, 0.639, 10.186], [1.586, 2.216, 6.583], [7.477, 4.877, 10.189], [2.233, 8.228, 11.79], [2.336, 8.826, 7.319], [7.216, 10.175, 9.432], [1.782, 3.513, 10.049], [7.77, 0.373, 6.421], [4.191, 5.452, 5.949], [6.995, 3.471, 12.366], [1.474, 7.513, 7.796], [5.655, 5.735, 11.907], [8.383, 5.905, 6.243], [7.542, 0.557, 8.017], [5.347, 9.317, 7.769], [9.937, 8.491, 6.033], [5.214, 8.133, 8.884], [2.143, 9.734, 5.958], [0.025, 3.543, 12.04], [4.733, 8.607, 12.696], [4.157, 8.059, 10.056], [9.27, 9.21, 11.688], [5.153, 6.782, 7.968], [8.458, 3.424, 8.108], [5.072, 1.603, 12.313], [2.932, 2.97, 9.023], [3.657, 10.387, 10.991], [5.375, 6.476, 6.371], [7.862, 7.197, 14.987], [8.534, 5.994, 7.868], [9.394, 9.593, 18.009], [9.028, 3.075, 6.61], [7.135, 1.521, 13.989], [10.001, 4.789, 9.681], [8.937, 9.77, 6.122], [1.159, 5.807, 11.445], [9.098, 7.178, 5.496], [3.725, 9.862, 5.517], [1.899, 6.135, 7.016], [8.522, 10.141, 10.488], [8.52, 4.809, 8.978], [6.929, 6.477, 16.176], [2.922, 4.879, 6.777], [5.168, 9.394, 6.14], [10.449, 7.977, 7.487], [8.623, 7.121, 13.515], [0.84, 8.941, 5.254], [6.709, 8.609, 9.508], [10.203, 8.079, 10.977], [10.04, 10.226, 12.65], [0.605, 4.365, 10.793], [6.382, 10.398, 5.708], [2.355, 1.893, 7.969], [1.16, 7.361, 10.906], [4.097, 2.264, 9.892], [5.995, 2.499, 13.332], [8.192, 1.866, 5.913], [4.72, 1.097, 10.825], [2.261, 3.598, 5.985], [1.619, 7.276, 9.367], [8.988, 4.465, 5.758], [3.425, 9.765, 16.199], [7.03, 5.03, 11.762], [3.902, 2.481, 23.321], [6.501, 9.534, 18.12], [2.613, 4.234, 23.691], [5.432, 7.787, 18.389], [1.236, 4.233, 22.221], [0.114, 9.484, 21.925], [7.894, 5.976, 21.731], [7.889, 9.478, 21.73], [4.196, 2.468, 17.883], [3.899, 9.481, 23.322], [6.857, 4.3, 19.994], [5.367, 5.982, 21.923], [5.053, 7.731, 23.742], [6.842, 2.335, 17.921], [2.64, 9.482, 21.739], [2.752, 6.787, 16.487], [9.7, 6.073, 18.112], [0.211, 4.201, 18.068], [4.997, 3.267, 14.304], [7.858, 7.73, 23.683], [6.682, 0.791, 20.021], [7.118, 6.483, 17.841], [1.236, 7.734, 22.223], [9.309, 4.18, 19.642], [2.608, 0.732, 23.693], [2.792, 9.42, 19.648], [1.44, 7.656, 19.965], [3.904, 5.981, 23.319], [9.182, 7.826, 19.864], [6.488, 4.233, 22.216], [4.019, 4.22, 19.815], [10.299, 7.734, 23.746], [5.055, 4.232, 23.744], [2.61, 7.734, 23.694], [1.775, 5.651, 17.95], [1.5, 4.21, 20.062], [9.147, 9.481, 23.314], [2.644, 5.985, 21.738], [0.117, 2.484, 21.925], [5.363, 9.484, 21.926], [5.633, 7.464, 16.093], [9.149, 2.482, 23.315], [5.476, 0.866, 18.209], [0.166, 0.767, 18.576], [5.05, 0.733, 23.746], [2.889, 2.535, 19.573], [7.857, 0.734, 23.679], [10.297, 0.732, 23.743], [0.119, 7.904, 18.328], [3.703, 8.965, 17.667], [7.86, 4.235, 23.692], [6.684, 7.705, 20.046], [6.48, 0.733, 22.214], [7.891, 2.49, 21.731], [8.021, 9.522, 19.592], [0.12, 5.984, 21.93], [10.302, 4.231, 23.745], [1.495, 0.81, 20.142], [1.234, 0.733, 22.221], [9.149, 5.98, 23.317], [9.227, 0.736, 19.978], [0.963, 7.679, 16.439], [6.483, 7.733, 22.213], [4.014, 7.764, 19.872], [2.911, 5.85, 19.652], [3.984, 0.59, 19.56], [3.273, 8.453, 15.217], [2.642, 2.479, 21.739], [8.256, 5.979, 19.609], [5.364, 2.484, 21.926], [8.089, 2.509, 19.589], [10.35, 4.047, 16.102], [2.168, 0.2, 15.801], [8.155, 2.936, 15.928], [1.354, 9.628, 18.29], [6.132, 9.489, 14.352], [4.212, 6.162, 17.909], [8.885, 1.797, 11.956], [4.815, 5.799, 14.01], [0.993, 9.039, 14.475], [4.776, 0.226, 16.172], [6.703, 4.938, 15.833], [1.509, 2.438, 18.06], [3.079, 2.501, 15.821], [9.441, 2.31, 17.955], [5.546, 4.277, 18.132], [0.569, 5.064, 14.055], [2.73, 5.401, 15.142]]}, "structure_after_r2SCAN": {"cell_angstrom": [10.5, 10.5, 29.0], "elements": "O O O O O O O O Si O Si O O O Si O Si O O Si O Si O O Si Si Si O O O Si O O O Si O Si O O O Si O O O O O O O O Si Si Si Si O Si O O O O Si O O Si O Si O Si O O O Si Si Hf O O Hf Hf O O O O Hf O O O O O Hf O Hf O O O O Hf O O Hf O Hf O Hf O O O O O O Hf O O O O Hf Hf Hf O Hf O O Hf O O O Hf O Hf O O O Hf Hf O O Hf O Hf O O O Hf O Hf O O Sr O Sr O Sr Sr Ca O O O Sr O Ca Sr O", "tags": "0010101011011011001010000001111001010101011010001010001011110011101010112121222212122121111211212112121222112222121121221121221221221121111212111111111111111111", "positions_angstrom": [[5.346, 7.885, 5.573], [6.791, 5.822, 5.974], [7.904, 8.572, 12.305], [0.037, 2.566, 6.789], [7.916, 5.889, 12.644], [3.437, 4.273, 8.208], [9.893, 7.469, 13.525], [1.665, 0.792, 5.82], [3.67, 8.832, 11.392], [6.052, 0.58, 10.146], [1.586, 2.216, 6.583], [7.46, 4.905, 10.142], [2.142, 8.261, 11.723], [2.336, 8.826, 7.319], [7.161, 10.175, 9.383], [1.784, 3.525, 10.051], [7.77, 0.373, 6.421], [4.191, 5.452, 5.949], [6.784, 3.564, 12.219], [1.474, 7.513, 7.796], [5.42, 5.787, 11.573], [8.383, 5.905, 6.243], [7.542, 0.557, 8.017], [5.347, 9.317, 7.769], [9.937, 8.491, 6.033], [5.214, 8.133, 8.884], [2.143, 9.734, 5.958], [-0.057, 3.574, 11.979], [4.652, 8.582, 12.59], [4.088, 8.108, 9.98], [9.177, 9.287, 11.521], [5.153, 6.782, 7.968], [8.458, 3.424, 8.108], [4.978, 1.542, 12.283], [2.932, 2.97, 9.023], [3.535, 10.407, 10.927], [5.375, 6.476, 6.371], [7.535, 7.583, 14.74], [8.534, 5.994, 7.868], [8.919, 10.041, 17.591], [9.028, 3.075, 6.61], [6.944, 1.742, 13.933], [10.014, 4.799, 9.619], [8.937, 9.77, 6.122], [1.07, 5.847, 11.398], [9.098, 7.178, 5.496], [3.725, 9.862, 5.517], [1.899, 6.135, 7.016], [8.506, 10.248, 10.336], [8.52, 4.809, 8.978], [6.506, 6.9, 15.863], [2.922, 4.879, 6.777], [5.168, 9.394, 6.14], [10.449, 7.977, 7.487], [8.328, 7.337, 13.314], [0.84, 8.941, 5.254], [6.706, 8.592, 9.496], [10.143, 8.165, 10.826], [9.891, 10.328, 12.501], [0.585, 4.375, 10.752], [6.382, 10.398, 5.708], [2.355, 1.893, 7.969], [1.073, 7.397, 10.848], [4.103, 2.283, 9.873], [5.779, 2.641, 13.21], [8.192, 1.866, 5.913], [4.643, 1.07, 10.784], [2.261, 3.598, 5.985], [1.614, 7.255, 9.348], [8.988, 4.465, 5.758], [2.994, 10.174, 15.826], [6.817, 5.119, 11.628], [3.408, 2.941, 22.919], [6.048, 9.986, 17.713], [2.12, 4.694, 23.289], [4.988, 8.245, 18.032], [0.743, 4.693, 21.82], [-0.379, 9.943, 21.523], [7.401, 6.436, 21.329], [7.395, 9.938, 21.328], [3.74, 2.905, 17.504], [3.405, 9.941, 22.92], [6.391, 4.76, 19.589], [4.874, 6.442, 21.522], [4.559, 8.191, 23.34], [6.387, 2.788, 17.543], [2.147, 9.941, 21.337], [2.36, 7.177, 16.134], [9.265, 6.504, 17.745], [-0.226, 4.644, 17.77], [4.725, 3.483, 14.037], [7.365, 8.19, 23.281], [6.203, 1.248, 19.624], [6.675, 6.908, 17.506], [0.742, 8.194, 21.821], [8.854, 4.639, 19.322], [2.114, 1.191, 23.291], [2.32, 9.857, 19.256], [0.977, 8.096, 19.55], [3.411, 6.441, 22.917], [8.724, 8.29, 19.467], [5.994, 4.693, 21.814], [3.551, 4.655, 19.434], [9.806, 8.194, 23.344], [4.561, 4.692, 23.342], [2.117, 8.194, 23.293], [1.369, 6.045, 17.562], [1.026, 4.65, 19.657], [8.654, 9.941, 22.912], [2.151, 6.445, 21.336], [-0.377, 2.944, 21.523], [4.87, 9.943, 21.524], [5.246, 7.916, 15.748], [8.656, 2.942, 22.913], [5.026, 1.323, 17.837], [-0.302, 1.218, 18.195], [4.557, 1.192, 23.344], [2.424, 2.963, 19.184], [7.364, 1.194, 23.277], [9.804, 1.192, 23.341], [-0.345, 8.361, 17.94], [3.239, 9.376, 17.288], [7.367, 4.695, 23.29], [6.225, 8.183, 19.66], [5.987, 1.193, 21.812], [7.397, 2.95, 21.329], [7.562, 9.976, 19.197], [-0.374, 6.444, 21.528], [9.808, 4.691, 23.343], [1.021, 1.265, 19.743], [0.74, 1.193, 21.819], [8.655, 6.44, 22.915], [8.754, 1.173, 19.589], [0.565, 8.061, 16.098], [5.99, 8.193, 21.811], [3.556, 8.215, 19.501], [2.471, 6.296, 19.275], [3.514, 1.02, 19.157], [2.864, 8.854, 14.852], [2.149, 2.939, 21.337], [7.814, 6.423, 19.249], [4.871, 2.943, 21.524], [7.619, 2.972, 19.219], [9.944, 4.428, 15.793], [1.733, 0.595, 15.42], [7.745, 3.43, 15.624], [0.885, 10.08, 17.894], [5.85, 9.847, 14.228], [3.796, 6.61, 17.545], [8.73, 1.896, 11.93], [4.485, 6.141, 13.64], [0.652, 9.349, 14.209], [4.331, 0.641, 15.812], [6.229, 5.384, 15.475], [1.064, 2.856, 17.664], [2.637, 2.887, 15.451], [8.992, 2.798, 17.635], [5.071, 4.709, 17.747], [0.261, 5.308, 13.836], [2.414, 5.761, 14.816]]}, "run_times": ["melt and quench of 2 cells with the learned potential PET-MAD, 64 runs (160 atoms): 2,532 to 5,174 s each on 4 vCPUs (AMD EPYC, Intel Xeon).", "r²SCAN relaxation, 127 runs (160 atoms): 103 to 1,049 s each on 16 vCPUs (AMD EPYC, Intel Xeon).", "HSE06 single point, 4 runs (160 atoms): 415 to 643 s each on 16 vCPUs (AMD EPYC)."]}